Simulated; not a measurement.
{"material": "amorphous SiO₂/largely crystalline HfO₂ with an oxide layer of 50% Tb and 50% Tm", "family": "dipole layers between amorphous silica and largely crystalline hafnia", "design": {"dopant": "Tb", "codopant": "Tm", "share": 50}, "added_cations_1e14_per_cm2": {"Tb": 3.63, "Tm": 3.63}, "method": "Learned potentials made this structure. NEP89 quenched the two films, and PET-MAD relaxed them, and then, with every mass set to 25 u, melted the middle of the stack at 5000 K, held it at 3200 K for 4.5 ps, cooled it to 1400 K in 9 ps and then to 100 K, and relaxed it. r²SCAN in our DFT code at 500 eV (PAW, Γ point, dipole correction) then relaxed it for up to 12 steps, towards 0.12 eV/Å. Atoms tagged 0 stayed where the potentials put them, and those tagged 2 moved as one body. The undoped stacks' and crystalline oxides' values were calculated beforehand in our DFT code, with the same PAW files. A threshold shift is the vacuum step of a blank, which is the same stack with a layer of HfO₂, less this stack's. The learned potential is poor for open 4f shells, so it melted Y in place of Tb, and only the DFT relaxation tells the two apart. There Tb is trivalent, with its 4f electrons held in the core, so their levels are left out of the gap. The learned potential is poor for open 4f shells, so it melted Lu in place of Tm, and only the DFT relaxation tells the two apart. There Tm is trivalent, with its 4f electrons held in the core, so their levels are left out of the gap.", "check_against_measurements": "This method missed its check: for six elements, differences between mean shifts were 0.32 V off, where 0.25 was allowed and predicting no change gives 0.44. That supports a large change's direction, and not its size. The other quantities are unchecked. No measured shift was compared for Tb. No measured shift was compared for Tm.", "limits": "There is no silicon channel, gate metal or fixed charge, and the layer was put at the interface by hand. The potentials have no explicit long-range electrostatics. PET-MAD's energies favour large dipoles more than r²SCAN's do, so it probably exaggerates differences between layers. The slab's free faces can set its gap. The melt's height is fixed by an assumed volume for each oxide, which the added thickness mostly repeats.", "note": "This is one small glass. Its step scatters from glass to glass by 0.6 to 1.2 V, depending on the layer, so only the mean of many is a prediction. A state's shares are as our DFT code divides it among the atoms, and another division would give other shares.", "caution": "Some of these results are doubtful; see the notes after them.", "zero_of_the_shifts": "The blank only adds HfO₂ to HfO₂, which should shift nothing, yet its vacuum step lies 0.26 ± 0.05 V from that of the stack with no layer, for an unknown cause. So the zero of these shifts is unsure by about that much, and those from the blank were mostly more negative than the measured ones.", "threshold_shift_of_all_cells_V": {"mean": -0.295, "standard_error": 0.077, "cells": 128, "mean_from_the_stack_with_no_layer": -0.03}, "r2SCAN": {"vacuum_step_hafnia_less_silica_eV": -2.035, "slab_gap_eV": 3.911, "highest_filled_state_shares": {"O": 0.95, "Si": 0.02, "Hf": 0.01, "Tb": 0.02, "Tm": 0.0}, "lowest_empty_state_shares": {"O": 0.39, "Si": 0.0, "Hf": 0.61, "Tb": 0.0, "Tm": 0.0}, "threshold_shift_V": 1.059, "largest_force_left_eV_per_angstrom": 0.064, "dopants": {"Tb": {"effective_coordination_number": 4.88, "oxygen_bond_angstrom": 2.275, "share_of_its_oxygens_on_Si": 0.39, "share_of_its_oxygens_on_Hf": 0.67}, "Tm": {"effective_coordination_number": 5.5, "oxygen_bond_angstrom": 2.213, "share_of_its_oxygens_on_Si": 0.38, "share_of_its_oxygens_on_Hf": 0.67}}, "Si_O_Si_bridges": 42, "oxygens_on_one_Si": 12, "O_O_bonds": 0}, "structure_from_the_learned_potentials": {"cell_angstrom": [10.5, 10.5, 29.0], "elements": "O O O O O O Si O Si Si Si O O O O O Si Si Si O O O O O O Si Si Si O O O Si O O O O Si O O O O Si O O O O Si Si O O Si Si O O Si O O O O O Si Si Si Si O O O Si O O O Si O O Hf O O Hf O Hf O O O Hf O Hf O O O O Hf O Hf Hf Hf Hf O O O O O O Hf O O O Hf O Hf O O O O Hf O O Hf Hf O O O Hf O O Hf O Hf O O O Hf Hf O O O Hf Hf O O O O Hf O O O O Tb O O O O O Tb Tm O O Tb Tm O Tb Tm O O Tm", "tags": "10111001101101000101001001100010000101111001000010001111001111100101010121112212222122111221211121121122211112112222121221122112211122122111222111111111111111111111", "positions_angstrom": [[7.781, 2.468, 9.825], [5.072, 6.774, 6.324], [5.351, 6.543, 9.968], [5.776, 4.089, 9.314], [0.28, 8.099, 11.606], [7.881, 7.636, 5.987], [1.552, 8.604, 6.33], [2.734, 8.6, 10.874], [4.59, 5.198, 9.456], [4.148, 9.952, 6.162], [7.521, 10.006, 10.973], [4.056, 5.231, 15.878], [2.979, 3.093, 6.232], [9.402, 5.771, 12.523], [3.766, 5.393, 8.054], [9.77, 1.144, 8.419], [4.413, 2.364, 6.463], [2.858, 10.159, 11.448], [8.202, 1.289, 8.823], [3.616, 4.73, 10.658], [1.189, 4.68, 7.814], [5.832, 3.13, 6.155], [1.27, 0.069, 11.845], [2.469, 7.542, 7.194], [9.342, 5.638, 5.266], [1.601, 7.426, 10.92], [1.256, 2.187, 16.202], [9.357, 4.074, 5.713], [6.7, 7.83, 8.179], [0.802, 9.751, 7.193], [1.25, 6.712, 9.509], [0.252, 5.694, 8.674], [4.373, 0.968, 5.615], [9.897, 6.681, 7.674], [2.63, 5.498, 5.731], [6.758, 0.595, 11.767], [3.447, 0.871, 8.616], [5.718, 2.96, 11.739], [0.366, 9.744, 9.649], [3.534, 0.526, 10.203], [8.086, 6.768, 10.188], [7.42, 2.819, 6.435], [1.883, 1.278, 8.433], [10.376, 2.702, 15.435], [0.444, 3.66, 5.625], [4.423, 2.023, 8.052], [1.805, 4.212, 6.357], [0.62, 0.262, 8.433], [6.615, 8.66, 10.829], [3.784, 10.035, 7.755], [9.432, 7.019, 6.134], [6.34, 7.835, 6.601], [1.75, 3.704, 12.302], [9.872, 4.994, 9.882], [6.679, 7.456, 9.758], [2.827, 7.43, 15.025], [8.34, 2.939, 5.027], [7.462, 1.465, 7.368], [3.742, 10.407, 12.734], [1.974, 6.286, 11.975], [2.779, 4.89, 12.04], [8.811, 5.574, 11.003], [2.931, 5.846, 14.771], [3.541, 6.37, 6.78], [8.438, 3.956, 7.111], [7.757, 10.375, 9.409], [2.795, 9.296, 5.457], [6.645, 3.391, 10.504], [5.598, 9.187, 6.037], [9.031, 9.918, 11.651], [0.24, 7.899, 5.59], [0.061, 9.659, 11.23], [7.765, 3.042, 21.955], [6.075, 6.922, 18.511], [2.284, 6.506, 19.919], [5.279, 2.846, 14.406], [7.765, 10.043, 21.956], [3.927, 1.288, 22.452], [6.575, 10.467, 14.638], [1.261, 6.537, 23.547], [7.809, 1.29, 23.912], [10.293, 6.539, 22.153], [10.292, 3.039, 22.155], [7.675, 3.136, 19.833], [2.556, 4.788, 23.923], [1.262, 3.037, 23.548], [3.743, 8.226, 20.364], [3.241, 9.995, 18.335], [8.924, 1.253, 20.237], [7.808, 4.79, 23.91], [6.516, 3.037, 23.542], [5.862, 9.773, 18.815], [9.179, 4.788, 22.44], [2.44, 3.118, 19.737], [4.529, 3.168, 16.183], [4.685, 1.052, 18.715], [0.115, 1.288, 23.968], [1.056, 2.883, 17.73], [5.021, 8.533, 16.517], [5.369, 1.287, 23.973], [9.185, 5.153, 15.919], [8.331, 8.405, 19.983], [1.262, 10.037, 23.548], [0.115, 4.789, 23.969], [2.515, 6.541, 21.966], [6.488, 4.638, 19.736], [6.516, 9.899, 16.402], [6.438, 4.193, 16.511], [4.558, 8.218, 18.513], [10.291, 10.037, 22.156], [8.941, 6.517, 18.332], [6.379, 1.562, 19.729], [5.04, 10.038, 22.16], [6.516, 6.537, 23.541], [2.556, 1.291, 23.924], [5.368, 8.287, 23.973], [7.549, 10.282, 19.857], [9.179, 1.288, 22.44], [3.645, 1.366, 20.388], [2.514, 3.042, 21.965], [7.766, 6.542, 21.955], [7.569, 6.314, 19.811], [2.802, 7.258, 18.062], [2.556, 8.29, 23.922], [3.928, 8.287, 22.45], [8.73, 2.997, 17.993], [8.197, 3.472, 15.871], [5.369, 4.788, 23.973], [7.808, 8.289, 23.91], [1.095, 8.046, 20.298], [1.901, 9.845, 19.924], [9.285, 8.413, 17.75], [0.114, 8.286, 23.97], [5.04, 3.038, 22.16], [1.187, 1.278, 19.844], [6.516, 10.036, 23.542], [9.179, 8.288, 22.44], [5.464, 1.271, 16.836], [0.368, 9.556, 18.442], [10.445, 7.971, 16.19], [5.04, 6.537, 22.158], [3.927, 4.787, 22.452], [2.514, 10.044, 21.966], [3.542, 4.796, 20.366], [8.1, 3.474, 13.955], [3.754, 5.231, 13.364], [0.114, 4.048, 13.605], [9.0, 4.741, 20.257], [3.797, 2.841, 18.226], [1.444, 5.209, 14.8], [1.071, 0.594, 16.461], [7.543, 4.549, 11.297], [1.958, 8.818, 16.452], [5.944, 6.405, 16.266], [1.224, 4.856, 19.462], [6.883, 6.22, 14.397], [10.174, 4.731, 18.028], [5.416, 1.044, 13.178], [2.683, 2.583, 15.594], [8.909, 6.941, 14.648], [6.248, 4.396, 13.298], [7.76, 8.165, 16.288], [8.293, 10.306, 17.862], [10.228, 1.137, 18.32]]}, "structure_after_r2SCAN": {"cell_angstrom": [10.5, 10.5, 29.0], "elements": "O O O O O O Si O Si Si Si O O O O O Si Si Si O O O O O O Si Si Si O O O Si O O O O Si O O O O Si O O O O Si Si O O Si Si O O Si O O O O O Si Si Si Si O O O Si O O O Si O O Hf O O Hf O Hf O O O Hf O Hf O O O O Hf O Hf Hf Hf Hf O O O O O O Hf O O O Hf O Hf O O O O Hf O O Hf Hf O O O Hf O O Hf O Hf O O O Hf Hf O O O Hf Hf O O O O Hf O O O O Tb O O O O O Tb Tm O O Tb Tm O Tb Tm O O Tm", "tags": "10111001101101000101001001100010000101111001000010001111001111100101010121112212222122111221211121121122211112112222121221122112211122122111222111111111111111111111", "positions_angstrom": [[7.828, 2.481, 9.807], [5.072, 6.774, 6.324], [5.391, 6.515, 9.97], [5.833, 4.093, 9.189], [0.332, 8.044, 11.64], [7.881, 7.636, 5.987], [1.552, 8.604, 6.33], [2.768, 8.505, 10.86], [4.642, 5.185, 9.403], [4.148, 9.952, 6.162], [7.588, 9.976, 10.937], [4.137, 5.145, 15.74], [2.979, 3.093, 6.232], [9.454, 5.687, 12.409], [3.766, 5.393, 8.054], [9.77, 1.144, 8.419], [4.413, 2.364, 6.463], [2.899, 10.063, 11.426], [8.202, 1.289, 8.823], [3.667, 4.668, 10.569], [1.189, 4.68, 7.814], [5.832, 3.13, 6.155], [1.328, -0.021, 11.866], [2.469, 7.542, 7.194], [9.342, 5.638, 5.266], [1.629, 7.345, 10.933], [1.338, 2.045, 15.983], [9.357, 4.074, 5.713], [6.7, 7.83, 8.179], [0.802, 9.751, 7.193], [1.234, 6.697, 9.511], [0.252, 5.694, 8.674], [4.373, 0.968, 5.615], [9.897, 6.681, 7.674], [2.63, 5.498, 5.731], [6.888, 0.631, 11.689], [3.447, 0.871, 8.616], [5.681, 2.919, 11.592], [0.404, 9.733, 9.651], [3.542, 0.47, 10.194], [8.125, 6.784, 10.166], [7.42, 2.819, 6.435], [1.883, 1.278, 8.433], [10.442, 2.581, 15.256], [0.444, 3.66, 5.625], [4.423, 2.023, 8.052], [1.805, 4.212, 6.357], [0.62, 0.262, 8.433], [6.642, 8.652, 10.83], [3.784, 10.035, 7.755], [9.432, 7.019, 6.134], [6.34, 7.835, 6.601], [1.856, 3.553, 12.199], [9.852, 4.935, 9.819], [6.698, 7.452, 9.751], [2.873, 7.321, 14.798], [8.34, 2.939, 5.027], [7.462, 1.465, 7.368], [3.807, 10.262, 12.701], [1.976, 6.146, 11.929], [2.84, 4.772, 11.945], [8.803, 5.53, 10.922], [3.008, 5.737, 14.639], [3.541, 6.37, 6.78], [8.438, 3.956, 7.111], [7.796, 10.347, 9.373], [2.795, 9.296, 5.457], [6.644, 3.383, 10.408], [5.598, 9.187, 6.037], [9.079, 9.838, 11.634], [0.24, 7.899, 5.59], [0.114, 9.601, 11.226], [7.738, 2.841, 21.686], [6.083, 6.776, 18.306], [2.281, 6.324, 19.646], [5.311, 2.753, 14.268], [7.737, 9.842, 21.687], [3.899, 1.087, 22.183], [6.692, 10.4, 14.471], [1.233, 6.336, 23.278], [7.781, 1.089, 23.644], [10.265, 6.338, 21.885], [10.264, 2.838, 21.887], [7.694, 2.942, 19.556], [2.528, 4.587, 23.655], [1.234, 2.836, 23.279], [3.737, 8.045, 20.098], [3.256, 9.825, 18.067], [8.929, 1.057, 19.976], [7.781, 4.588, 23.642], [6.488, 2.835, 23.273], [5.866, 9.592, 18.582], [9.151, 4.587, 22.171], [2.429, 2.937, 19.471], [4.601, 3.08, 16.041], [4.701, 0.874, 18.484], [0.087, 1.086, 23.699], [1.125, 2.696, 17.53], [5.073, 8.392, 16.283], [5.341, 1.086, 23.704], [9.24, 4.997, 15.594], [8.361, 8.211, 19.733], [1.234, 9.835, 23.279], [0.087, 4.588, 23.701], [2.487, 6.34, 21.697], [6.506, 4.435, 19.421], [6.565, 9.772, 16.205], [6.525, 4.106, 16.266], [4.545, 8.045, 18.237], [10.264, 9.836, 21.888], [8.928, 6.317, 18.051], [6.387, 1.371, 19.509], [5.012, 9.836, 21.892], [6.488, 6.335, 23.272], [2.528, 1.09, 23.656], [5.34, 8.085, 23.704], [7.553, 10.094, 19.602], [9.151, 1.087, 22.171], [3.628, 1.155, 20.131], [2.486, 2.841, 21.696], [7.738, 6.34, 21.686], [7.579, 6.113, 19.547], [2.787, 7.093, 17.803], [2.529, 8.089, 23.653], [3.9, 8.086, 22.182], [8.764, 2.802, 17.725], [8.236, 3.307, 15.605], [5.341, 4.586, 23.704], [7.78, 8.088, 23.641], [1.082, 7.853, 20.03], [1.907, 9.655, 19.655], [9.297, 8.223, 17.523], [0.086, 8.085, 23.701], [5.012, 2.836, 21.892], [1.178, 1.071, 19.599], [6.488, 9.835, 23.273], [9.152, 8.086, 22.171], [5.541, 1.156, 16.646], [0.399, 9.38, 18.159], [10.456, 7.789, 15.968], [5.012, 6.335, 21.89], [3.899, 4.586, 22.183], [2.486, 9.842, 21.697], [3.534, 4.602, 20.103], [8.095, 3.313, 13.715], [3.839, 5.131, 13.238], [0.184, 3.954, 13.453], [9.002, 4.541, 19.99], [3.835, 2.677, 18.02], [1.542, 5.056, 14.707], [1.136, 0.454, 16.195], [7.5, 4.562, 11.212], [1.956, 8.716, 16.201], [6.071, 6.319, 16.056], [1.212, 4.68, 19.225], [6.94, 6.159, 14.158], [10.211, 4.553, 17.715], [5.456, 0.988, 13.043], [2.765, 2.481, 15.414], [8.984, 6.851, 14.386], [6.218, 4.344, 13.169], [7.781, 8.014, 16.091], [8.316, 10.14, 17.623], [10.242, 0.955, 18.054]]}, "notes_on_the_results": {"known_limit": "Where our DFT code holds a lanthanide's 4f shell in the core, it uses pslibrary's PAW files with an added f projector. That projector was set by agreement with VASP, so a repeat in VASP isn't wholly independent. "}, "run_times": ["melt and quench of 2 cells with the learned potential PET-MAD, 64 runs (164 atoms): 1,967 to 5,433 s each on 4 vCPUs (AMD EPYC, Intel Xeon).", "r²SCAN relaxation in our DFT code, 128 runs (164 atoms): 155 to 978 s each on 16 vCPUs (AMD EPYC, Intel Xeon).", "HSE06 single point in our DFT code, 4 runs (164 atoms): 608 to 1,750 s each on 16 vCPUs (AMD EPYC, Intel Xeon)."]}